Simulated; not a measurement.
{"title": "Dissociative adsorption, on bare Cu(110): N₂H₄ dissociates at a bond to H", "sort": "dissociative adsorption", "process": "Steps of this sort occur in chemical vapour and atomic layer deposition. These molecules and this surface are one of many combinations that were calculated for comparison, and need not be a working process.", "equation": "N₂H₄ → NHNH₂* + H*", "notation": "A star marks what is bound to the surface.", "surface": "bare Cu(110)", "molecules": ["N₂H₄, hydrazine"], "series": [{"series": "on several surfaces: N₂H₄ dissociates at a bond to H", "what_changes": "the surface", "here": "bare Cu(110)"}, {"series": "on bare Cu(110): HY dissociates at a bond to H", "what_changes": "the molecule HY", "here": "N₂H₄"}], "method": {"slab": "The slab was cut from the bulk crystal, with 6 atomic layers. The lowest 2 are held at the bulk's places. The cell has r²SCAN+rVV10's own lattice constants. For this record DFT relaxed all but the 24 held atoms of the slab's 72 (Cu₇₂), in a periodic cell of 10.07 by 10.68 Å at 90° (1.08 nm²) that is 22.5 Å high.", "dft": "Plane-wave PAW DFT in our DFT code, with a cutoff of 510 eV (around which the plane waves fade out), a 4×4 mesh of k-points shifted from Γ by 0.5 and 0.5 of a step, Gaussian smearing of 0.2 eV and a dipole correction. Each gas is one molecule in a box, at the same cutoff. Structures were converged on r²SCAN+rVV10's own forces, to 0.03 eV/Å unless a doubt says otherwise, by our optimiser, in which a learned potential only chooses the next point. Each energy is then a single point with a search for lower electronic states, magnetic ones included. The values in rev-vdW-DF2 and RPBE are such single points on r²SCAN+rVV10's structures, and not those methods' own minima or saddles. RPBE has no dispersion term, so can put a state that dispersion binds, as it does a large adsorbed molecule, far too high.", "search": "Paths were searched with the potential PET-MAD (PET-MAD-S 1.6, learned from r²SCAN without spin), with D3(BJ) added. From 8 choices of reacting atoms it relaxed 224 poses with the bonds half made, tried to climb from 32 of them to saddles, and drove the bonds from 20 other starts, and found 38 paths, repeats included. The choices were of these sorts: over one Cu atom; with the molecule's H brought to a Cu atom bonded to seven Cu, and its N to a Cu atom bonded to seven Cu; with the molecule's H brought to a Cu atom bonded to seven Cu, and its N to a Cu atom bonded to eleven Cu; with the molecule's H brought to a Cu atom bonded to eleven Cu, and its N to a Cu atom bonded to seven Cu; with the molecule's H brought to a Cu atom bonded to eleven Cu, and its N to a Cu atom bonded to eleven Cu. A second learned potential made 162 further searches for saddles and relaxed 200 poses of the adsorbed gas. 8 of the lowest paths were then tried in DFT. The record gives one that runs downhill from the gas if there is one, and otherwise the lowest, preferring those without side reactions. Each saddle has a negative curvature in DFT, and was followed down on both sides. A lower path, or another reaction altogether, may exist. Any barrier between the gas and the path's start wasn't searched for in DFT.", "zero_point_terms": "They are harmonic, from the vibrations of 8 atoms at and around the reacting bonds, with all the others held. Each is for r²SCAN+rVV10's own states, and needn't suit a method whose value is between others.", "warnings": "The optimiser's points go through the program's interface for dynamics, which can warn of a trajectory's energy whenever the search jumps to an unrelated structure. A real change of electronic state at a given structure shows against its single point, and is then listed as a doubt."}, "known_errors": ["This sort of step missed our check against measurements. Against 10 barriers from the gas to the dissociation of H₂, CH₄ and NH₃ on elemental metals, derived from experiments, r²SCAN+rVV10 was off by 0.34 eV on average (55% of their mean size), and too low in 9. Of 24 differences over 0.3 eV between those cases, r²SCAN+rVV10 had the right sign in 24, and was off by 0.26 eV (35%) on average. Most of the references are for a rigid face, where ours relaxes. That of H₂ on Ru is on the way in from the gas, where ours is a later saddle. No precursor was checked.", "In 97 random steps of this kind, searched with one potential, a second search with twice the tries found a path more than 0.1 eV lower, or one with no barrier, in 16, where barriers averaged 0.9 eV. Three slower ones hadn't ended, and neither search can find a mechanism that wasn't among its routes.", "On our structures, mostly of non-metals, VASP's single points repeated 133 of r²SCAN+rVV10's barriers to 0.008 eV on average (1% of their mean size), and 159 reaction energies to 0.012 eV (1%). A finer k-mesh moved such values by under 0.01 eV on average (under 1%), and by 0.17 eV at most.", "Energies are electronic ones, extrapolated to no smearing, with no zero-point, thermal or entropy terms and no spin–orbit coupling. They hold for this slab and coverage, and the slab's size wasn't varied for this case."], "reacting_bonds": {"site_and_mechanism": "with the molecule's H brought to a Cu atom bonded to eleven Cu, and its N to a Cu atom bonded to seven Cu", "bonds_to_break": ["H75–N73"], "pairs_that_the_search_drew_together": ["H75–Cu57", "N73–Cu68"]}, "outcome": "One saddle was found on the path.", "values": [{"quantity": "barrier", "definition": "The energy of the saddle less that of the path's start.", "eV": {"r²SCAN+rVV10": 1.1, "rev-vdW-DF2": 1.09, "RPBE": 1.21}, "agreement": "The slab's 2 methods with dispersion span 0.01 eV, or 1% of r²SCAN+rVV10's value.", "zero_point_term_to_add_eV": {"r²SCAN+rVV10": -0.27}}, {"quantity": "saddle's energy from the gas", "definition": "The energy of the saddle less that of the reactants apart. It's negative where the saddle lies below the gas's level.", "eV": {"r²SCAN+rVV10": -0.4, "rev-vdW-DF2": -0.14, "RPBE": 0.74}, "agreement": "The slab's 2 methods with dispersion agree on the sign, and span 0.26 eV, or 65% of r²SCAN+rVV10's value. RPBE, without dispersion, has the opposite sign to r²SCAN+rVV10.", "zero_point_term_to_add_eV": {"r²SCAN+rVV10": -0.18}}, {"quantity": "reverse barrier", "definition": "The energy of the saddle less that of the path's end.", "eV": {"r²SCAN+rVV10": 0.62, "rev-vdW-DF2": 0.51, "RPBE": 0.61}, "agreement": "The slab's 2 methods with dispersion span 0.11 eV, or 18% of r²SCAN+rVV10's value.", "zero_point_term_to_add_eV": {"r²SCAN+rVV10": -0.08}}, {"quantity": "adsorption energy", "definition": "The energy of the path's start less that of the reactants apart. It's negative where the gas binds, before it reacts. Only places near the reacting sites were searched.", "eV": {"r²SCAN+rVV10": -1.5, "rev-vdW-DF2": -1.23, "RPBE": -0.46}, "agreement": "The slab's 2 methods with dispersion agree on the sign, and span 0.27 eV, or 18% of r²SCAN+rVV10's value. RPBE, without dispersion, has the same sign as r²SCAN+rVV10.", "zero_point_term_to_add_eV": {"r²SCAN+rVV10": 0.09}}, {"quantity": "reaction energy", "definition": "The energy of the path's end less that of the reactants apart. It's negative where the step releases energy. The product is the minimum in which this path ends, and may not be the lowest.", "eV": {"r²SCAN+rVV10": -1.02, "rev-vdW-DF2": -0.65, "RPBE": 0.13}, "agreement": "The slab's 2 methods with dispersion agree on the sign, and span 0.37 eV, or 36% of r²SCAN+rVV10's value. RPBE, without dispersion, has the opposite sign to r²SCAN+rVV10.", "zero_point_term_to_add_eV": {"r²SCAN+rVV10": -0.1}}, {"quantity": "reaction energy to the lowest product found", "definition": "The same equation's energy, to the lowest product of a separate search over sites and conformers, which a learned potential proposed and DFT relaxed. No path to that product was calculated. This case's series take this value. Its route or site, before it relaxed: with the molecule's H brought to a Cu atom bonded to seven Cu, and its N to a Cu atom bonded to seven Cu. In it Cu67 is bonded to H75, Cu56, Cu58, Cu47, Cu55, Cu59, Cu64 and Cu70; Cu69 is bonded to N73, Cu57, Cu55, Cu66, Cu46, Cu58, Cu72 and Cu60; N73 is bonded to H76, N74, Cu69 and Cu72; H75 is bonded to Cu67 and Cu70.", "eV": {"r²SCAN+rVV10": -1.29, "rev-vdW-DF2": -0.89, "RPBE": -0.01}, "agreement": "The slab's 2 methods with dispersion agree on the sign, and span 0.40 eV, or 31% of r²SCAN+rVV10's value."}], "rate_constants": {"about": "log₁₀ of rates in s⁻¹ over one saddle at one site, by harmonic transition-state theory. Each takes its method's energies, and r²SCAN+rVV10's quantum vibrations of the atoms that the zero-point terms cover, with those under 50 cm⁻¹ raised to that. The spread is that of the methods with dispersion. It isn't the whole error, since tunnelling, other paths, anharmonic motion and the other atoms' entropy are left out. None is given where a barrier is too low for the theory, or from a molecule that the method binds by under 3kT. They haven't been checked against measurements, and aren't rates of growth or etching.", "tables": [{"of": "From the gas over the saddle. It's for a free site and an ideal gas at 1 Torr, and holds while adsorbed molecules mostly desorb again. None is given where they would mostly fill the site.", "rates": [{"celsius": 300, "log10_per_second": {"r²SCAN+rVV10": null, "rev-vdW-DF2": 4.0, "RPBE": -3.8}}, {"celsius": 400, "log10_per_second": {"r²SCAN+rVV10": null, "rev-vdW-DF2": 3.6, "RPBE": -3.0}}]}, {"of": "From the path's start over the saddle. The molecule can desorb instead, so this doesn't rank gases by how readily they react.", "rates": [{"celsius": 100, "log10_per_second": {"r²SCAN+rVV10": 1.2, "rev-vdW-DF2": 1.4, "RPBE": -0.1}, "spread_in_decades": 0.2}, {"celsius": 200, "log10_per_second": {"r²SCAN+rVV10": 3.7, "rev-vdW-DF2": 3.9, "RPBE": 2.6}, "spread_in_decades": 0.2}, {"celsius": 300, "log10_per_second": {"r²SCAN+rVV10": 5.4, "rev-vdW-DF2": 5.5, "RPBE": 4.5}, "spread_in_decades": 0.1}, {"celsius": 400, "log10_per_second": {"r²SCAN+rVV10": 6.5, "rev-vdW-DF2": 6.6, "RPBE": 5.8}, "spread_in_decades": 0.1}]}, {"of": "Backwards from the path's end over the saddle.", "rates": [{"celsius": 100, "log10_per_second": {"r²SCAN+rVV10": 5.1, "rev-vdW-DF2": 6.5, "RPBE": 5.2}, "spread_in_decades": 1.4}, {"celsius": 200, "log10_per_second": {"r²SCAN+rVV10": 6.7, "rev-vdW-DF2": 7.8, "RPBE": 6.8}, "spread_in_decades": 1.1}, {"celsius": 300, "log10_per_second": {"r²SCAN+rVV10": 7.7, "rev-vdW-DF2": 8.7, "RPBE": 7.8}, "spread_in_decades": 1.0}, {"celsius": 400, "log10_per_second": {"r²SCAN+rVV10": 8.5, "rev-vdW-DF2": 9.3, "RPBE": 8.5}, "spread_in_decades": 0.8}]}]}, "states": {"about": "All of these are r²SCAN+rVV10's, unless a key names another method. An atom's number is its place in the cell, and a bonded neighbour is any atom within about 1.3 times the sum of the covalent radii, which at a saddle can be a mere contact. Energies count from the surface before the step, with any arriving gas far away. An imaginary wavenumber is from DFT's curvature along a direction that the optimiser's model gave, so its size is a lower limit. Stiff vibrations are the harmonic ones above 1300 cm⁻¹, of the atoms around the reacting bonds alone. Where a molecule has no bound empty level, its LUMO is a state of its box. A d band's centre is taken from 10 eV below the Fermi level to 5 eV above. The dipole is the whole cell's, and is positive where its positive end is on top.", "in_order": [{"state": "the surface before the step", "is": "a minimum", "bonded_neighbours_Å": {"Cu57": "11 Cu at 2.46 to 2.56", "Cu68": "Cu48 2.45, Cu56 2.46, Cu59 2.46, Cu60 2.46, Cu57 2.46, Cu65 2.52, Cu71 2.52"}, "bader_charges_e": {"Cu57": -0.01, "Cu68": 0.0}, "work_function_eV": 4.54, "d_band_centres_from_the_fermi_level_eV": {"Cu57": -2.87, "Cu68": -2.46}, "dipole_e_Å": -0.02}, {"state": "the arriving gas", "is": "a molecule of N₂H₄", "lengths_Å": {"H75–N73": 1.02}, "stiff_vibrations_per_cm": [1305, 1338, 1673, 1686, 3441, 3453, 3547, 3556], "bonded_neighbours_Å": {"N73": "H76 1.01, H75 1.02, N74 1.43", "H75": "N73 1.02"}, "bader_charges_e": {"N73": -0.69, "H75": 0.33}, "homo_lumo_gap_eV": {"r²SCAN+rVV10": 5.77}}, {"state": "the path's start", "is": "a minimum", "energy_eV": -1.5, "lengths_Å": {"H75–N73": 1.02, "H75–Cu57": 3.17, "N73–Cu68": 2.08}, "stiff_vibrations_per_cm": [1367, 1626, 1638, 3373, 3383, 3471, 3476], "bonded_neighbours_Å": {"Cu57": "11 Cu at 2.46 to 2.55", "Cu68": "N73 2.08, Cu59 2.45, Cu48 2.46, Cu60 2.47, Cu71 2.48, Cu56 2.51, Cu57 2.53, Cu65 2.65", "N73": "H76 1.02, H75 1.02, N74 1.45, Cu68 2.08", "H75": "N73 1.02"}, "bader_charges_e": {"Cu57": -0.02, "Cu68": 0.16, "N73": -0.73, "H75": 0.41, "sum over the atoms from the gas": 0.11}, "work_function_eV": 3.32, "dipole_e_Å": 0.69, "other_bonds_since_the_reactants": "Cu65–N74 formed"}, {"state": "the saddle", "is": "a saddle", "energy_eV": -0.4, "lengths_Å": {"H75–N73": 1.64, "H75–Cu57": 2.06, "N73–Cu68": 1.95}, "imaginary_wavenumber_per_cm": 1064, "stiff_vibrations_per_cm": [1341, 1609, 3378, 3392, 3473], "bonded_neighbours_Å": {"Cu57": "11 Cu at 2.45 to 2.61", "Cu68": "N73 1.95, Cu59 2.46, Cu71 2.48, Cu48 2.51, Cu60 2.51, Cu56 2.53, Cu57 2.55, Cu65 2.67", "N73": "H76 1.02, N74 1.45, Cu68 1.95", "H75": "Cu69 1.79"}, "bader_charges_e": {"Cu57": 0.07, "Cu68": 0.22, "N73": -0.71, "H75": -0.04, "sum over the atoms from the gas": -0.38}, "work_function_eV": 3.73, "dipole_e_Å": 0.45, "other_bonds_since_the_reactants": "Cu65–N74 and Cu69–H75 formed"}, {"state": "the path's end", "is": "a minimum", "energy_eV": -1.02, "lengths_Å": {"H75–N73": 3.18, "H75–Cu57": 2.87, "N73–Cu68": 1.9}, "stiff_vibrations_per_cm": [1467, 1613, 3424, 3435, 3524], "bonded_neighbours_Å": {"Cu57": "11 Cu at 2.50 to 2.54", "Cu68": "N73 1.90, Cu59 2.48, Cu48 2.50, Cu60 2.52, Cu71 2.52, Cu56 2.52, Cu57 2.54, Cu65 2.60", "N73": "H76 1.02, N74 1.45, Cu68 1.90", "H75": "Cu66 1.64, Cu69 1.65"}, "bader_charges_e": {"Cu57": 0.03, "Cu68": 0.24, "N73": -0.7, "H75": -0.33, "sum over the atoms from the gas": -0.62}, "work_function_eV": 4.08, "dipole_e_Å": 0.22, "other_bonds_since_the_reactants": "Cu65–N74, Cu66–H75 and Cu69–H75 formed"}]}, "structures": {"about": "Positions in Å of the reacting groups and the atoms that hold them, with the vacuum along +z. The slab is periodic in its plane, so two bonded atoms may be printed a cell apart. The minima and saddles are r²SCAN+rVV10's.", "the path's start": "Cu48 2.52 3.56 9.80; Cu56 1.26 1.78 11.06; Cu57 1.26 5.34 11.06; Cu59 3.78 1.77 11.07; Cu60 3.78 5.35 11.07; Cu65 -0.07 3.58 12.26; Cu66 0.01 7.11 12.21; Cu68 2.58 3.55 12.26; Cu69 2.51 7.12 12.21; Cu71 5.06 3.56 12.20; N73 1.91 3.87 14.20; N74 0.61 3.26 14.20; H75 1.77 4.88 14.16; H76 2.45 3.64 15.03; H77 0.08 3.50 15.04; H78 0.74 2.25 14.17", "the saddle": "Cu48 2.52 3.56 9.81; Cu56 1.26 1.80 11.07; Cu57 1.25 5.34 11.03; Cu59 3.76 1.80 11.09; Cu60 3.80 5.35 11.04; Cu65 -0.10 3.50 12.28; Cu66 0.05 7.09 12.25; Cu68 2.57 3.57 12.32; Cu69 2.50 7.13 12.23; Cu71 5.05 3.57 12.20; N73 1.81 4.59 13.79; N74 0.51 4.06 14.12; H75 1.39 5.96 12.99; H76 2.29 4.91 14.63; H77 -0.07 4.77 14.57; H78 0.59 3.26 14.75", "the path's end": "Cu48 2.52 3.55 9.81; Cu56 1.25 1.77 11.04; Cu57 1.26 5.33 11.04; Cu59 3.78 1.79 11.06; Cu60 3.77 5.35 11.07; Cu65 -0.06 3.56 12.28; Cu66 0.03 7.13 12.27; Cu68 2.54 3.54 12.31; Cu69 2.48 7.14 12.27; Cu71 5.06 3.56 12.19; N73 1.81 3.96 14.01; N74 0.45 3.51 14.19; H75 1.26 7.02 13.36; H76 1.78 4.97 14.14; H77 -0.04 4.09 14.87; H78 0.48 2.56 14.55"}, "run_times": ["search for the step's paths with the learned potential PET-MAD and D3(BJ) (78 atoms): 2,665 s on 16 vCPUs (Intel Xeon).", "first guesses at the step's saddles with the learned potential PET-MAD and D3(BJ) (78 atoms): 344 s on 16 vCPUs (AMD EPYC).", "searches for saddles and their ends with a learned potential, and not DFT, 3 runs (78 atoms): 13 to 65 s each on one shared H100.", "turning groups about their bonds, with no energies: 3 s on 4 vCPUs (AMD EPYC).", "relaxations with a learned potential, and not DFT, 2 runs (78 atoms): 37 to 48 s each on one shared H100.", "checks of the proposed structures with the learned potential PET-MAD and D3(BJ), 2 runs (78 atoms): 25 to 85 s each on 8 vCPUs (AMD EPYC).", "r²SCAN+rVV10 relaxation in our DFT code, with the learned potential PET-MAD choosing the steps, 9 runs (72 to 78 atoms): 145 to 400 s each on 16 vCPUs (AMD EPYC, Intel Xeon).", "r²SCAN+rVV10 single point in our DFT code, with a search for lower electronic states, 12 runs (72 to 78 atoms): 551 to 2,114 s each on 16 vCPUs (AMD EPYC, AMD EPYC 9755, Intel Xeon, Intel Xeon 6975P-C).", "r²SCAN+rVV10 relaxation of a molecule in our DFT code, with the learned potential PET-MAD choosing the steps (6 atoms): 12 s on 8 vCPUs (AMD EPYC).", "r²SCAN+rVV10 single point of a molecule in our DFT code, with a search for lower electronic states (6 atoms): 12 s on 8 vCPUs (AMD EPYC).", "r²SCAN+rVV10 search for saddles and their ends in our DFT code, with the learned potential PET-MAD choosing the steps (78 atoms): 4,202 s on 16 vCPUs (AMD EPYC).", "search for the lowest product with the learned potential PET-MAD and D3(BJ) (78 atoms): 334 s on 16 vCPUs (AMD EPYC).", "rev-vdW-DF2 single point in our DFT code, with a search for lower electronic states, 2 runs (72 to 78 atoms): 298 to 709 s each on 16 vCPUs (AMD EPYC, Intel Xeon Platinum 8488C).", "RPBE single point in our DFT code, with a search for lower electronic states, 2 runs (72 to 78 atoms): 253 to 720 s each on 16 vCPUs (AMD EPYC, Intel Xeon).", "rev-vdW-DF2 single point of a molecule in our DFT code, with a search for lower electronic states (6 atoms): 9 s on 8 vCPUs (AMD EPYC).", "RPBE single point of a molecule in our DFT code, with a search for lower electronic states (6 atoms): 5 s on 8 vCPUs (AMD EPYC).", "rev-vdW-DF2 single points on 3 structures in our DFT code, with a search for lower electronic states (78 atoms): 2,035 s on 16 vCPUs (Intel Xeon).", "RPBE single points on 3 structures in our DFT code, with a search for lower electronic states (78 atoms): 2,228 s on 16 vCPUs (Intel Xeon 6975P-C).", "r²SCAN+rVV10 force constants by finite differences in our DFT code, 4 runs (72 to 78 atoms): 384 to 4,018 s each on 16 vCPUs (AMD EPYC, Intel Xeon Platinum 8488C).", "r²SCAN+rVV10 force constants by finite differences in our DFT code (6 atoms): 61 s on 8 vCPUs (AMD EPYC)."]}